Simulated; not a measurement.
{"formula": "Sc4Ni2PtCu", "space_group": "R-3m", "property": "Bader charges", "method": {"name": "r²SCAN, with Bader's analysis of the density", "program": "our DFT code", "known_error": "In our tests on over 100 crystals, our DFT code's and VASP's mean charges of an element differed by 0.01 e in the median, and by about 0.3 e at most, in perchlorates, where our DFT code's match a calculation with all the electrons."}, "notes": ["A Bader charge is not an oxidation state: in a salt it's usually smaller, and in an alloy it also counts how the atoms share the space.", "Our own script averages the atoms' charges, and gives any maximum of the density on a bond between two like atoms of a non-metal or metalloid to those atoms.", "Electrons between the atoms, as in an electride, count as an atom's unless the density has a maximum there.", "The values leave out spin–orbit coupling."], "values": {"mean_charges_e": {"Sc": 1.54, "Ni": -1.33, "Pt": -2.18, "Cu": -1.34}, "mean_basin_volumes_Å3": {"Sc": 10.8, "Ni": 20.3, "Pt": 27.2, "Cu": 20.8}}, "structure": {"cell": {"a": 4.528, "c": 22.25}, "sites": [["Sc", "6c", 0, 0, 0.126], ["Sc", "6c", 0, 0, 0.3762], ["Ni", "6c", 0, 0, 0.2511], ["Pt", "3a", 0, 0, 0], ["Cu", "3b", 0, 0, 0.5]], "relaxed_in": "r²SCAN", "starting_structure": "a calculated one from the Alexandria database"}, "ground_state": {"method": "r²SCAN", "program": "our DFT code", "energy_above_hull_meV_per_atom": 9, "magnetic_order": "none"}, "run_times": {"this_property": ["Our DFT code, r²SCAN single point with Bader charges (8 atoms, 864 k-points): 21 s on 4 vCPUs (AMD EPYC)."]}}